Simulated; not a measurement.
{"formula": "KAmW4O12", "space_group": "P4/mmm", "property": "orbital make-up of the electronic states", "method": {"name": "r²SCAN+U (U = 3 eV on W), with Löwdin's projections of the states", "program": "our DFT code", "known_error": "In our tests on eleven compounds of Cr to Ni, VASP's U, which acts on other orbitals than our DFT code's, gave the d states 1 to 9 points more of the valence edge, in one made the lowest empty state another band's, and moved the d states' centre up by up to 0.4 eV and the anion's p down by up to 0.6 in the five where those were compared, while another choice of orbitals often changes a share by 10 to 60% of itself."}, "notes": ["Our DFT code projects the states on free atoms' orbitals, made orthogonal by Löwdin's method, and our own script averages over energy, so counts and shares are approximate.", "A shell's centre is the mean energy of the middle 80% of its filled states, over all its element's atoms, and its marks are the means around their 10% and 90% points. Its count includes its share of the bonds, so a formally empty shell has one too.", "What a shell has below the lowest energy that is counted, as in the 2s bands of N, O and F, is left out, so its count can be short.", "Energies are from the Fermi level, and states are counted down to −12 eV, or −17 for K 3p. A shell may have gaps between its marks, so its centre is a mean and needn't be a level. Weight in a distant band can pull a mark far out, and the centre too.", "The U lowers the filled states of the shell that it acts on and raises the empty ones, so these figures depend on its size.", "In reality the 5f states of Am are much changed by spin–orbit coupling and by correlation, which are left out, so their figures are only a rough guide.", "Densities of states are of both spins, and are converged to about 5%, except beside narrow peaks and in dips. Those at the Fermi level are averaged over about 0.1 eV, so beside a steep edge they take in its tail.", "The empty d shell of K isn't projected on, though those of Ca, Sr and Ba are. So the other atoms' figures take in part of that weight, and can read up to about a fifth higher than they would beside one of those three.", "The rest of the states lies in shells that aren't named, such as most elements' outer s, or in no orbital, as between the atoms. Most metals' empty p shells aren't projected on, so their neighbours' counts and shares take in part of that weight.", "The d shell of Am is wide enough to take in part of the neighbours' states, so its weight in the filled states and at the Fermi level can be too high.", "These states are calculated without spin–orbit coupling, which would split W 5d.", "The remaining notes are on the crystal's structure and ground state.", "Nearly all the compounds of Am from which the hull is built are copies of like elements' compounds, so a missing competing phase is likelier than usual.", "A partly filled 5f shell has several states in r²SCAN, and a calculation can end in one that is up to 0.1 eV per atom above the lowest, with another gap and another ranking of the magnetic orders. In our tests against measurement, r²SCAN bound trivalent americium too weakly, by about 0.8 eV for each Am atom, and tetravalent by 0.4. So it can make americium divalent where it really isn't.", "The ground state's moments on americium are the spins alone, without the orbital moments that spin–orbit coupling brings. In trivalent americium, the usual kind, the orbital moment cancels the spin, so americium may really have no moment.", "r²SCAN puts the filled 5f levels of americium too high and the empty ones too low, which can close a gap.", "r²SCAN+U can choose the wrong magnetic order, or give one to a crystal that really has none."], "caution": "The crystal's structure or ground state is in some doubt; see the notes after the results.", "structure": {"cell": {"a": 5.486, "c": 7.758}, "sites": [["K", "1a", 0, 0, 0], ["Am", "1d", 0.5, 0.5, 0.5], ["W", "4i", 0, 0.5, 0.2477], ["O", "2e", 0, 0.5, 0.5], ["O", "2f", 0, 0.5, 0], ["O", "8r", 0.2532, 0.2532, 0.2536]], "relaxed_in": "r²SCAN+U (U = 3 eV on W)", "starting_structure": "a guess, made by putting other elements into another crystal's structure, with its cell estimated from like compounds, by learned potentials and a fit to DFT's volumes"}, "values": {"filled_shells": {"K 3p": {"electrons_per_atom": 5.9, "centre_eV": -13.96, "lower_mark_eV": -14.0, "upper_mark_eV": -13.6}, "Am 6d": {"electrons_per_atom": 0.9, "centre_eV": -6.06, "lower_mark_eV": -8.1, "upper_mark_eV": -3.7}, "Am 5f": {"electrons_per_atom": 6.7, "centre_eV": -0.41, "lower_mark_eV": -1.1, "upper_mark_eV": -0.3}, "W 5d": {"electrons_per_atom": 3.3, "centre_eV": -6.0, "lower_mark_eV": -8.9, "upper_mark_eV": -0.6}, "O 2p": {"electrons_per_atom": 4.9, "centre_eV": -5.58, "lower_mark_eV": -8.3, "upper_mark_eV": -3.5}}, "states_at_the_fermi_level_per_eV_per_atom": 0.18, "mean_states_per_eV_per_atom_in_ranges_from_the_fermi_level": {"−1.5 to 0 eV": 0.37, "−0.3 to 0 eV": 0.31, "0 to 0.3 eV": 0.23, "0 to 1.5 eV": 0.33}, "shares_at_the_fermi_level_percent": {"W 5d": 57, "Am 5f": 24, "O 2p": 17, "Am 6d": 1, "the rest": 2}, "states_at_the_fermi_level_per_eV_per_atom_of_its_element": {"Am 6d": 0.024, "Am 5f": 0.78, "W 5d": 0.46, "O 2p": 0.045}}, "ground_state": {"method": "r²SCAN+U", "program": "our DFT code", "energy_above_hull_meV_per_atom": 60, "magnetic_order": "antiferromagnetic"}, "notes_on_the_results": {"notes": ["Within 1.5 eV of the Fermi level the density of states, per eV and atom and averaged over about 0.1 eV, is highest (1.58) at −0.40 eV. It stays above half of that from −0.53 to −0.28 eV. Unaveraged, it is under 0.002, as in a gap or a very light band, from about −2.92 to −1.47 eV.", "The remaining notes are on the crystal's structure and ground state.", "In its magnetic order, a distortion shifts atoms by up to 0.02 Å, which is averaged out in the structure that is given.", "The electrons with a U may settle in several states, and this is the lowest that a search found in this cell.", "The crystal comes out as a metal with its U, which suits insulators: a U favours moments, and an order of charges or orbitals that would open a gap can be missed.", "Spin–orbit coupling takes the ground state's density of states at the Fermi level from 0.18 to 0.34 per eV per atom."]}, "run_times": {"this_property": ["Our DFT code, r²SCAN+U single point with density of states, 2 runs (72 atoms, 336-point k-mesh for the density of states, spin-polarised): 20 min (84 k-points) and 32 min (180 k-points) on 32 vCPUs (Intel Xeon)."]}}